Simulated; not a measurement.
{"formula": "KBeP3O9", "space_group": "P2_12_12_1", "property": "electric field gradients and quadrupole couplings", "method": {"name": "r²SCAN", "program": "dft", "known_error": "In our tests on 74 crystals, 83 quadrupole couplings of various elements lay typically 10% from the measured ones, and within 25% four times in five, though small ones can be far off."}, "notes": ["The gradients are for atoms at rest. Vzz is the tensor's principal value of largest size. A coupling is the size of eQVzz/h, for the isotope's tabulated quadrupole moment Q (Stone, IAEA, INDC(NDS)-0833, 2021). A site's number counts its element's sites in the structure's order.", "The remaining notes are on the crystal's structure and ground state.", "The gap in r²SCAN is typically 20 to 30% too narrow, by our tests."], "caution": "Some of these results are doubtful; see the notes after them.", "values": {"sites": {"K": {"Vzz_1e21_V_per_m2": 1.75, "asymmetry": 0.66, "Vzz_axis": "at 86° to its shortest bond (to O)", "isotope": "39K", "quadrupole_coupling_size_MHz": 2.55, "highest_NQR_line_MHz": 1.37}, "Be": {"Vzz_1e21_V_per_m2": -0.119, "asymmetry": 0.87, "isotope": "9Be", "quadrupole_coupling_size_MHz": 0.152, "highest_NQR_line_MHz": 0.085}, "P1": {"Vzz_1e21_V_per_m2": -7.73, "asymmetry": 0.56}, "P2": {"Vzz_1e21_V_per_m2": -7.71, "asymmetry": 0.58}, "P3": {"Vzz_1e21_V_per_m2": -5.47, "asymmetry": 0.74}, "O1": {"Vzz_1e21_V_per_m2": 13.3, "asymmetry": 0.5, "isotope": "17O", "quadrupole_coupling_size_MHz": 8.23, "highest_NQR_line_MHz": 2.36}, "O2": {"Vzz_1e21_V_per_m2": 9.36, "asymmetry": 0.14, "isotope": "17O", "quadrupole_coupling_size_MHz": 5.8, "highest_NQR_line_MHz": 1.73}, "O3": {"Vzz_1e21_V_per_m2": 13.3, "asymmetry": 0.43, "isotope": "17O", "quadrupole_coupling_size_MHz": 8.26, "highest_NQR_line_MHz": 2.4}, "O4": {"Vzz_1e21_V_per_m2": 9.51, "asymmetry": 0.39, "isotope": "17O", "quadrupole_coupling_size_MHz": 5.89, "highest_NQR_line_MHz": 1.72}, "O5": {"Vzz_1e21_V_per_m2": 13.4, "asymmetry": 0.42, "isotope": "17O", "quadrupole_coupling_size_MHz": 8.3, "highest_NQR_line_MHz": 2.41}, "O6": {"Vzz_1e21_V_per_m2": 9.44, "asymmetry": 0.13, "isotope": "17O", "quadrupole_coupling_size_MHz": 5.84, "highest_NQR_line_MHz": 1.75}, "O7": {"Vzz_1e21_V_per_m2": 7.46, "asymmetry": 0.21, "isotope": "17O", "quadrupole_coupling_size_MHz": 4.62, "highest_NQR_line_MHz": 1.37}, "O8": {"Vzz_1e21_V_per_m2": 7.44, "asymmetry": 0.21, "isotope": "17O", "quadrupole_coupling_size_MHz": 4.6, "highest_NQR_line_MHz": 1.37}, "O9": {"Vzz_1e21_V_per_m2": 10.2, "asymmetry": 0.02, "isotope": "17O", "quadrupole_coupling_size_MHz": 6.31, "highest_NQR_line_MHz": 1.89}}}, "structure": {"cell": {"a": 7.864, "b": 8.609, "c": 11.447}, "sites": [["K", "4a", 0.0021, 0.202, 0.0693], ["Be", "4a", 0.1803, 0.2921, 0.3726], ["P", "4a", 0.1809, 0.5043, 0.703], ["P", "4a", 0.1901, 0.9962, 0.7992], ["P", "4a", 0.1916, 0.7946, 0.1178], ["O", "4a", 0.0032, 0.9233, 0.8006], ["O", "4a", 0.0144, 0.8566, 0.1263], ["O", "4a", 0.1859, 0.0787, 0.6724], ["O", "4a", 0.1909, 0.1398, 0.2883], ["O", "4a", 0.2027, 0.6505, 0.2037], ["O", "4a", 0.2038, 0.57, 0.8231], ["O", "4a", 0.2143, 0.6005, 0.5992], ["O", "4a", 0.2171, 0.1112, 0.8928], ["O", "4a", 0.2398, 0.2454, 0.5016]], "relaxed_in": "r²SCAN", "starting_structure": "a measured one from the Crystallography Open Database"}, "ground_state": {"method": "r²SCAN", "program": "dft", "energy_above_hull_meV_per_atom": 0, "magnetic_order": "none"}, "notes_on_the_results": {"notes": ["Where the asymmetry is near 1, Vzz's sign and axis say little."]}, "run_times": {"this_property": ["r²SCAN single point with electric field gradients (56 atoms, 72 k-points): 47 s on 16 vCPUs (AMD EPYC)."]}}